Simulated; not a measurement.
{"formula": "Ag2SnTeO6", "space_group": "C2/m", "property": "orbital make-up of the electronic states", "method": {"name": "r²SCAN, with Löwdin's projections of the states", "program": "our DFT code", "known_error": "In our tests on 61 crystals, our DFT code and VASP agreed within 0.05 eV on a centre and 1 point on a share nine times in ten, but another choice of orbitals often changes a share by 10 to 60% of itself, and typically moves a centre by 0.1 eV, or by 0.3 for an early metal's d and 0.7 for a metal's p."}, "notes": ["Our DFT code projects the states on free atoms' orbitals, made orthogonal by Löwdin's method, and our own script averages over energy, so counts and shares are approximate.", "A shell's centre is the mean energy of the middle 80% of its filled states, over all its element's atoms, and its marks are the means around their 10% and 90% points. Its count includes its share of the bonds, so a formally empty shell has one too.", "What a shell has below the lowest energy that is counted, as in the 2s bands of N, O and F, is left out, so its count can be short.", "Energies are from the valence-band top, and states are counted down to −12 eV, or −17 for Sn 5s and Te 5s. A shell may have gaps between its marks, so its centre is a mean and needn't be a level. Weight in a distant band can pull a mark far out, and the centre too.", "The shares of the highest filled and the lowest empty state are means over any states that are degenerate with them. Those within 0.3 eV can differ, since a flatter band nearby can outweigh that state.", "The rest of the states lies in shells that aren't named, such as most elements' outer s, or in no orbital, as between the atoms. Most metals' empty p shells aren't projected on, so their neighbours' counts and shares take in part of that weight.", "These states are calculated without spin–orbit coupling, which would split Sn 5p and Te 5p.", "The remaining notes are on the crystal's structure and ground state.", "The ground state's two gaps alone don't show whether spin–orbit coupling has inverted the bands.", "r²SCAN puts Cu's and Ag's filled d levels too high, so such a compound's gap is typically 0.8 to 1.5 eV too narrow, and can close."], "values": {"filled_shells": {"Ag 4d": {"electrons_per_atom": 9.9, "centre_eV": -1.25, "lower_mark_eV": -3.3, "upper_mark_eV": -0.3}, "Sn 5s": {"electrons_per_atom": 0.6, "centre_eV": -7.95, "lower_mark_eV": -11.0, "upper_mark_eV": -3.2}, "Sn 5p": {"electrons_per_atom": 0.9, "centre_eV": -5.68, "lower_mark_eV": -8.9, "upper_mark_eV": -2.9}, "Te 5s": {"electrons_per_atom": 0.7, "centre_eV": -10.75, "lower_mark_eV": -11.7, "upper_mark_eV": -6.1}, "Te 5p": {"electrons_per_atom": 1.3, "centre_eV": -6.69, "lower_mark_eV": -8.4, "upper_mark_eV": -3.8}, "O 2p": {"electrons_per_atom": 5.1, "centre_eV": -3.52, "lower_mark_eV": -7.1, "upper_mark_eV": -0.7}}, "shares_within_0.3_eV_of_the_valence_band_top_percent": {"Ag 4d": 58, "O 2p": 41, "the rest": 1}, "shares_within_0.3_eV_of_the_conduction_band_bottom_percent": {"O 2p": 39, "Sn 5s": 12, "Te 5s": 11, "Ag 4d": 9, "the rest": 29}, "shares_of_the_highest_filled_state_percent": {"Ag 4d": 55, "O 2p": 44, "the rest": 1}, "shares_of_the_lowest_empty_state_percent": {"O 2p": 36, "Sn 5s": 11, "Ag 4d": 10, "Te 5s": 9, "the rest": 34}}, "structure": {"cell": {"a": 9.525, "b": 5.589, "c": 5.535, "beta": 125.44}, "sites": [["Ag", "4i", 0.2501, 0, 0.7432], ["Sn", "2a", 0, 0, 0], ["Te", "2d", 0, 0.5, 0.5], ["O", "4i", 0.2589, 0, 0.164], ["O", "8j", 0.0507, 0.2573, 0.311]], "relaxed_in": "r²SCAN", "starting_structure": "a calculated one from the Open Quantum Materials Database"}, "ground_state": {"method": "r²SCAN", "program": "our DFT code", "energy_above_hull_meV_per_atom": 71, "magnetic_order": "none"}, "notes_on_the_results": {"notes": ["The remaining notes are on the crystal's structure and ground state.", "The crystal's relaxation began in space group P2_1/c with 20 atoms in the primitive cell, and ended within 0.03 Å of the higher symmetry of space group C2/m."]}, "run_times": {"this_property": ["Our DFT code, r²SCAN single point with density of states (10 atoms, 9×9×9 k-mesh, 14×14×14 k-mesh for the density of states): 40 s on 16 vCPUs (AMD EPYC)."]}}